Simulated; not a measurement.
{"series": "dissociative adsorption, as the crystal changes (reaction: PH₃(g) → PH₂* + H*; face: (001)-2×1; cover of the other sites: none; site: the two atoms of one dimer; strain: strained by −1.5% in its plane)", "what_changes": "the crystal", "about": "These values are gathered from the members' own records, and the series may have further members that aren't given here. A pair of members is compared in the methods that have both. The methods disagree on it if two put it in opposite orders, each by more than any stated margin, and it's otherwise too close to tell if one is within that margin. Signs are counted likewise. A percentage is null where the mean size is within the margin. Agreement between methods doesn't show that they're right.", "quantities": [{"quantity": "the barrier from the lowest earlier minimum on the surface to the saddle, in eV", "methods_and_checks": ["Plane-wave PAW DFT on slabs in the DFT code, with no zero-point terms. A learned potential proposed the structures, r²SCAN+rVV10 converged them, and any other method is a single point on those. This sort of step missed our check against measurements. Against 3 measured activation energies of hydrides' and HCl's sticking on Si(001) and Ge(001), with zero-point terms added and the lowest of our mechanisms for each, r²SCAN+rVV10 was off by 0.33 eV on average (98% of their mean size), and too low in each. On the same structures the error was 0.26 eV (77%) in HSE06-D3(BJ), 0.21 eV (62%) in rev-vdW-DF2, 0.19 eV (57%) in RPBE. An apparent activation energy of sticking is only a rough measure of the saddle's energy from the gas. RPBE has no dispersion term, so can put a state that dispersion binds, as it does a large adsorbed molecule, far too high. The methods' agreement is therefore also counted without it."], "members": [{"member": "Ge, at the two atoms of one dimer (bare Ge and bare Ge)", "r²SCAN+rVV10": 0.89, "HSE06-D3(BJ)": 1.01, "rev-vdW-DF2": 0.92, "RPBE": 0.91}, {"member": "Si, at the two atoms of one dimer (bare Si and bare Si)", "r²SCAN+rVV10": 0.74, "HSE06-D3(BJ)": 0.84, "rev-vdW-DF2": 0.72, "RPBE": 0.68}], "agreement": {"margin": 0.03, "all methods but RPBE": {"on_each_member's_sign": {"agree": 2, "disagree": 0}, "on_each_pair's_order": {"agree": 1, "disagree": 0}}, "all methods": {"on_each_member's_sign": {"agree": 2, "disagree": 0}, "on_each_pair's_order": {"agree": 1, "disagree": 0}}, "HSE06-D3(BJ) against r²SCAN+rVV10": {"on_each_member's_sign": {"agree": 2, "disagree": 0}, "on_each_pair's_order": {"agree": 1, "disagree": 0}, "mean_difference": 0.11, "mean_absolute_difference_as_percent_of_the_mean_size": 13.5, "mean_absolute_difference_in_changes_between_members_as_percent_of_their_mean_size": 13.3}, "rev-vdW-DF2 against r²SCAN+rVV10": {"on_each_member's_sign": {"agree": 2, "disagree": 0}, "on_each_pair's_order": {"agree": 1, "disagree": 0}, "mean_difference": 0.005, "mean_absolute_difference_as_percent_of_the_mean_size": 3.1, "mean_absolute_difference_in_changes_between_members_as_percent_of_their_mean_size": 33.3}, "RPBE against r²SCAN+rVV10": {"on_each_member's_sign": {"agree": 2, "disagree": 0}, "on_each_pair's_order": {"agree": 1, "disagree": 0}, "mean_difference": -0.02, "mean_absolute_difference_as_percent_of_the_mean_size": 4.9, "mean_absolute_difference_in_changes_between_members_as_percent_of_their_mean_size": 53.3}}}, {"quantity": "the largest rise on the whole way from the reactants to the products, any desorption included, in eV", "methods_and_checks": ["Plane-wave PAW DFT on slabs in the DFT code, with no zero-point terms. A learned potential proposed the structures, r²SCAN+rVV10 converged them, and any other method is a single point on those. This sort of step missed our check against measurements. Against 3 measured activation energies of hydrides' and HCl's sticking on Si(001) and Ge(001), with zero-point terms added and the lowest of our mechanisms for each, r²SCAN+rVV10 was off by 0.33 eV on average (98% of their mean size), and too low in each. On the same structures the error was 0.26 eV (77%) in HSE06-D3(BJ), 0.21 eV (62%) in rev-vdW-DF2, 0.19 eV (57%) in RPBE. An apparent activation energy of sticking is only a rough measure of the saddle's energy from the gas. RPBE has no dispersion term, so can put a state that dispersion binds, as it does a large adsorbed molecule, far too high. The methods' agreement is therefore also counted without it."], "members": [{"member": "Ge, at the two atoms of one dimer (bare Ge and bare Ge)", "r²SCAN+rVV10": 0.89, "HSE06-D3(BJ)": 1.01, "rev-vdW-DF2": 0.92, "RPBE": 0.91}, {"member": "Si, at the two atoms of one dimer (bare Si and bare Si)", "r²SCAN+rVV10": 0.74, "HSE06-D3(BJ)": 0.84, "rev-vdW-DF2": 0.72, "RPBE": 0.68}], "agreement": {"margin": 0.03, "all methods but RPBE": {"on_each_member's_sign": {"agree": 2, "disagree": 0}, "on_each_pair's_order": {"agree": 1, "disagree": 0}}, "all methods": {"on_each_member's_sign": {"agree": 2, "disagree": 0}, "on_each_pair's_order": {"agree": 1, "disagree": 0}}, "HSE06-D3(BJ) against r²SCAN+rVV10": {"on_each_member's_sign": {"agree": 2, "disagree": 0}, "on_each_pair's_order": {"agree": 1, "disagree": 0}, "mean_difference": 0.11, "mean_absolute_difference_as_percent_of_the_mean_size": 13.5, "mean_absolute_difference_in_changes_between_members_as_percent_of_their_mean_size": 13.3}, "rev-vdW-DF2 against r²SCAN+rVV10": {"on_each_member's_sign": {"agree": 2, "disagree": 0}, "on_each_pair's_order": {"agree": 1, "disagree": 0}, "mean_difference": 0.005, "mean_absolute_difference_as_percent_of_the_mean_size": 3.1, "mean_absolute_difference_in_changes_between_members_as_percent_of_their_mean_size": 33.3}, "RPBE against r²SCAN+rVV10": {"on_each_member's_sign": {"agree": 2, "disagree": 0}, "on_each_pair's_order": {"agree": 1, "disagree": 0}, "mean_difference": -0.02, "mean_absolute_difference_as_percent_of_the_mean_size": 4.9, "mean_absolute_difference_in_changes_between_members_as_percent_of_their_mean_size": 53.3}}}, {"quantity": "the saddle's energy from the gas, in eV", "methods_and_checks": ["Plane-wave PAW DFT on slabs in the DFT code, with no zero-point terms. A learned potential proposed the structures, r²SCAN+rVV10 converged them, and any other method is a single point on those. This sort of step missed our check against measurements. Against 3 measured activation energies of hydrides' and HCl's sticking on Si(001) and Ge(001), with zero-point terms added and the lowest of our mechanisms for each, r²SCAN+rVV10 was off by 0.33 eV on average (98% of their mean size), and too low in each. On the same structures the error was 0.26 eV (77%) in HSE06-D3(BJ), 0.21 eV (62%) in rev-vdW-DF2, 0.19 eV (57%) in RPBE. An apparent activation energy of sticking is only a rough measure of the saddle's energy from the gas. RPBE has no dispersion term, so can put a state that dispersion binds, as it does a large adsorbed molecule, far too high. The methods' agreement is therefore also counted without it."], "members": [{"member": "Ge, at the two atoms of one dimer (bare Ge and bare Ge)", "r²SCAN+rVV10": -0.16, "HSE06-D3(BJ)": -0.14, "rev-vdW-DF2": 0.09, "RPBE": 0.52}, {"member": "Si, at the two atoms of one dimer (bare Si and bare Si)", "r²SCAN+rVV10": -0.56, "HSE06-D3(BJ)": -0.6, "rev-vdW-DF2": -0.42, "RPBE": -0.01}], "agreement": {"margin": 0.03, "all methods but RPBE": {"on_each_member's_sign": {"agree": 1, "disagree": 1}, "on_each_pair's_order": {"agree": 1, "disagree": 0}}, "all methods": {"on_each_member's_sign": {"agree": 0, "disagree": 1, "too_close_to_tell": 1}, "on_each_pair's_order": {"agree": 1, "disagree": 0}}, "HSE06-D3(BJ) against r²SCAN+rVV10": {"on_each_member's_sign": {"agree": 2, "disagree": 0}, "on_each_pair's_order": {"agree": 1, "disagree": 0}, "mean_difference": -0.01, "mean_absolute_difference_as_percent_of_the_mean_size": 8.3, "mean_absolute_difference_in_changes_between_members_as_percent_of_their_mean_size": 15.0}, "rev-vdW-DF2 against r²SCAN+rVV10": {"on_each_member's_sign": {"agree": 1, "disagree": 1}, "on_each_pair's_order": {"agree": 1, "disagree": 0}, "mean_difference": 0.195, "mean_absolute_difference_as_percent_of_the_mean_size": 54.2, "mean_absolute_difference_in_changes_between_members_as_percent_of_their_mean_size": 27.5}, "RPBE against r²SCAN+rVV10": {"on_each_member's_sign": {"agree": 0, "disagree": 1, "too_close_to_tell": 1}, "on_each_pair's_order": {"agree": 1, "disagree": 0}, "mean_difference": 0.615, "mean_absolute_difference_as_percent_of_the_mean_size": 170.8, "mean_absolute_difference_in_changes_between_members_as_percent_of_their_mean_size": 32.5}}}, {"quantity": "the adsorption energy, in eV", "methods_and_checks": ["Plane-wave PAW DFT on slabs in the DFT code, with no zero-point terms. A learned potential proposed the structures, r²SCAN+rVV10 converged them, and any other method is a single point on those. This sort of step missed our check against measurements. Against 3 measured activation energies of hydrides' and HCl's sticking on Si(001) and Ge(001), with zero-point terms added and the lowest of our mechanisms for each, r²SCAN+rVV10 was off by 0.33 eV on average (98% of their mean size), and too low in each. On the same structures the error was 0.26 eV (77%) in HSE06-D3(BJ), 0.21 eV (62%) in rev-vdW-DF2, 0.19 eV (57%) in RPBE. An apparent activation energy of sticking is only a rough measure of the saddle's energy from the gas. RPBE has no dispersion term, so can put a state that dispersion binds, as it does a large adsorbed molecule, far too high. The methods' agreement is therefore also counted without it."], "members": [{"member": "Ge, at the two atoms of one dimer (bare Ge and bare Ge)", "r²SCAN+rVV10": -1.05, "HSE06-D3(BJ)": -1.15, "rev-vdW-DF2": -0.83, "RPBE": -0.39}, {"member": "Si, at the two atoms of one dimer (bare Si and bare Si)", "r²SCAN+rVV10": -1.3, "HSE06-D3(BJ)": -1.45, "rev-vdW-DF2": -1.14, "RPBE": -0.69}], "agreement": {"margin": 0.03, "all methods but RPBE": {"on_each_member's_sign": {"agree": 2, "disagree": 0}, "on_each_pair's_order": {"agree": 1, "disagree": 0}}, "all methods": {"on_each_member's_sign": {"agree": 2, "disagree": 0}, "on_each_pair's_order": {"agree": 1, "disagree": 0}}, "HSE06-D3(BJ) against r²SCAN+rVV10": {"on_each_member's_sign": {"agree": 2, "disagree": 0}, "on_each_pair's_order": {"agree": 1, "disagree": 0}, "mean_difference": -0.125, "mean_absolute_difference_as_percent_of_the_mean_size": 10.6, "mean_absolute_difference_in_changes_between_members_as_percent_of_their_mean_size": 20.0}, "rev-vdW-DF2 against r²SCAN+rVV10": {"on_each_member's_sign": {"agree": 2, "disagree": 0}, "on_each_pair's_order": {"agree": 1, "disagree": 0}, "mean_difference": 0.19, "mean_absolute_difference_as_percent_of_the_mean_size": 16.2, "mean_absolute_difference_in_changes_between_members_as_percent_of_their_mean_size": 24.0}, "RPBE against r²SCAN+rVV10": {"on_each_member's_sign": {"agree": 2, "disagree": 0}, "on_each_pair's_order": {"agree": 1, "disagree": 0}, "mean_difference": 0.635, "mean_absolute_difference_as_percent_of_the_mean_size": 54.0, "mean_absolute_difference_in_changes_between_members_as_percent_of_their_mean_size": 20.0}}}, {"quantity": "the reaction energy, in eV", "methods_and_checks": ["Plane-wave PAW DFT on slabs in the DFT code, with no zero-point terms. A learned potential proposed the structures, r²SCAN+rVV10 converged them, and any other method is a single point on those. This sort of step missed our check against measurements. Against 3 measured activation energies of hydrides' and HCl's sticking on Si(001) and Ge(001), with zero-point terms added and the lowest of our mechanisms for each, r²SCAN+rVV10 was off by 0.33 eV on average (98% of their mean size), and too low in each. On the same structures the error was 0.26 eV (77%) in HSE06-D3(BJ), 0.21 eV (62%) in rev-vdW-DF2, 0.19 eV (57%) in RPBE. An apparent activation energy of sticking is only a rough measure of the saddle's energy from the gas. RPBE has no dispersion term, so can put a state that dispersion binds, as it does a large adsorbed molecule, far too high. The methods' agreement is therefore also counted without it."], "members": [{"member": "Ge, at the two atoms of one dimer (bare Ge and bare Ge)", "r²SCAN+rVV10": -1.56, "HSE06-D3(BJ)": -1.61, "rev-vdW-DF2": -1.18, "RPBE": -0.8}, {"member": "Si, at the two atoms of one dimer (bare Si and bare Si)", "r²SCAN+rVV10": -2.35, "HSE06-D3(BJ)": -2.4, "rev-vdW-DF2": -2.11, "RPBE": -1.7}], "agreement": {"margin": 0.03, "all methods but RPBE": {"on_each_member's_sign": {"agree": 2, "disagree": 0}, "on_each_pair's_order": {"agree": 1, "disagree": 0}}, "all methods": {"on_each_member's_sign": {"agree": 2, "disagree": 0}, "on_each_pair's_order": {"agree": 1, "disagree": 0}}, "HSE06-D3(BJ) against r²SCAN+rVV10": {"on_each_member's_sign": {"agree": 2, "disagree": 0}, "on_each_pair's_order": {"agree": 1, "disagree": 0}, "mean_difference": -0.05, "mean_absolute_difference_as_percent_of_the_mean_size": 2.6, "mean_absolute_difference_in_changes_between_members_as_percent_of_their_mean_size": 0.0}, "rev-vdW-DF2 against r²SCAN+rVV10": {"on_each_member's_sign": {"agree": 2, "disagree": 0}, "on_each_pair's_order": {"agree": 1, "disagree": 0}, "mean_difference": 0.31, "mean_absolute_difference_as_percent_of_the_mean_size": 15.9, "mean_absolute_difference_in_changes_between_members_as_percent_of_their_mean_size": 17.7}, "RPBE against r²SCAN+rVV10": {"on_each_member's_sign": {"agree": 2, "disagree": 0}, "on_each_pair's_order": {"agree": 1, "disagree": 0}, "mean_difference": 0.705, "mean_absolute_difference_as_percent_of_the_mean_size": 36.1, "mean_absolute_difference_in_changes_between_members_as_percent_of_their_mean_size": 13.9}}}]}